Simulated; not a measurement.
{"formula": "LiNdTi2O6", "space_group": "Pmc2_1", "property": "Pockels effect", "method": {"name": "r²SCAN perturbation theory for χ⁽²⁾, the Raman tensors, the Born charges and the vibrations at Γ, in a clamped cell at 0 K and at low optical frequency", "program": "Our DFT code, with our own scripts for combining those by Veithen, Gonze and Ghosez's formula", "known_error": "In our tests on ten bulk crystals with gaps over 1.5 eV in r²SCAN, a main entry was typically 16% from the measured one and 0.6 to 1.3 times it, but three or four times off against films of AlN and GaN, and other entries were rougher."}, "notes": ["r is in Voigt's notation, with x, y and z along a, b and c. Symmetry gives the entries that aren't listed, and all change sign in the inverted crystal.", "Each largest value is over all polarisations of the light and directions of the field. The field's sense, which isn't given, is the one that makes r positive, and its parts' signs follow that.", "A field E changes the refractive index n by −n³rE/2.", "The tests that give the known error had no compound of Nd.", "The remaining notes are on the crystal's structure and ground state.", "Nd is calculated as trivalent, with its 4f electrons held in the core, so their moment and levels are left out. Its PAW file is pslibrary's, regenerated with an added f projector that was set by agreement with VASP.", "The gap in r²SCAN is usually too narrow, but the 4f levels that are left out, above all Pr's and Tb's, can really lie inside a wide gap, and make the real one narrower still."], "structure": {"cell": {"a": 7.62, "b": 5.329, "c": 5.54}, "sites": [["Li", "2a", 0, 0.2106, 0], ["Nd", "2b", 0.5, 0.2354, 0.0782], ["Ti", "4c", 0.2332, 0.2619, 0.6006], ["O", "2a", 0, 0.1521, 0.6319], ["O", "2b", 0.5, 0.3257, 0.647], ["O", "4c", 0.2135, 0.4439, 0.9342], ["O", "4c", 0.2976, 0.0398, 0.3548]], "relaxed_in": "r²SCAN", "starting_structure": "a calculated one from the Materials Project"}, "values": {"largest_r_pm_per_V": 20.2, "largest_n3r_pm_per_V": 226, "largest_n3r_over_the_permittivity_along_the_field_pm_per_V": 8.94, "of_the_largest_r": {"light_polarised": "at θ = 32° from z and φ = 0° from x", "field": "at θ = 38° from z and φ = 0° from x", "electrons_part_pm_per_V": 2.64, "ions_part_pm_per_V": 17.6, "clamped_permittivity_along_the_field": 33.5, "vibrations_that_give_most": [{"frequency_cm-1": 323, "part_pm_per_V": 3.63, "kinetic_energy": "44% on O, 35% on Li and 19% on Ti"}, {"frequency_cm-1": 170, "part_pm_per_V": 3.48, "kinetic_energy": "68% on O and 31% on Ti"}, {"frequency_cm-1": 263, "part_pm_per_V": 2.55, "kinetic_energy": "79% on O and 12% on Ti"}]}, "of_the_largest_n3r_over_the_permittivity": {"light_polarised": "along c", "field": "along c", "refractive_index": 2.216, "r_pm_per_V": 18.9, "electrons_part_pm_per_V": 3.02, "ions_part_pm_per_V": 15.9, "clamped_permittivity_along_the_field": 23.0, "vibrations_that_give_most": [{"frequency_cm-1": 323, "part_pm_per_V": 5.66, "kinetic_energy": "44% on O, 35% on Li and 19% on Ti"}, {"frequency_cm-1": 600, "part_pm_per_V": 2.35, "kinetic_energy": "87% on O and 12% on Ti"}]}, "r_pm_per_V": {"r33": -18.9, "r51": -13.9, "r13": -8.13, "r23": -6.04, "r42": -5.79}, "electrons_parts_pm_per_V": {"r33": -3.02, "r51": -1.21, "r13": -1.14, "r23": -0.09, "r42": -0.1}, "ions_parts_pm_per_V": {"r33": -15.9, "r51": -12.7, "r13": -6.99, "r23": -5.95, "r42": -5.69}, "refractive_indices_for_light_polarised": {"along a": 2.285, "along b": 2.309, "along c": 2.216}}, "ground_state": {"method": "r²SCAN", "program": "our DFT code", "energy_above_hull_meV_per_atom": 13, "magnetic_order_without_4f_moments": "none"}, "notes_on_the_results": {"notes": ["The electrons' response keeps r²SCAN's own gap, which is about 3.6 eV on its k-mesh, though a mesh can miss the band edges. The cell is clamped, as above its acoustic resonances, so the part that a piezoelectric strain adds is left out.", "The product n³r is largest for about the same light and field as r."]}, "run_times": {"this_property": ["Our DFT code, r²SCAN DFPT Raman tensors and χ⁽²⁾ with their ground state (20 atoms, 18 k-points, 144-point k-mesh for the field's response in a reduced basis): 8.8 min on 16 vCPUs (AMD EPYC).", "Our DFT code, r²SCAN DFPT Γ-point phonons, permittivity and Born charges with their ground state (20 atoms, 36 k-points, 144-point k-mesh for the field's response in a reduced basis): 8.4 min on 16 vCPUs (AMD EPYC).", "Together these used 4.6 vCPU-hours."]}}